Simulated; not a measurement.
{"formula": "CaFe4Si6", "space_group": "I-42m", "property": "magnetocrystalline anisotropy and orbital moments", "method": {"name": "r²SCAN with spin–orbit coupling, by second variation with a local stand-in for r²SCAN's exchange–correlation kernel in the spins' response", "program": "dft", "known_error": "Our tests hardly cover such a crystal, and so don't give its error."}, "notes": ["In the calculated order, spins are opposed in half of the Fe–Fe pairs at 2.44 Å and in all at 2.71 Å. The real crystal's pattern can be another.", "Orbital moments are means over a site's atoms, within atomic spheres, in second variation, and positive where parallel to the atom's spin.", "The finest k-mesh has 512 points, with 169 empty bands and a smearing of 0.05 eV.", "The anisotropy is for 0 K, and includes the dipolar energy. We haven't tested the orbital moments against measurements.", "The remaining notes are on the crystal's structure and ground state.", "r²SCAN puts the magnetic metals Cr, Fe and Co too low in energy beside many of their compounds, so one that has been made can seem unstable, most of all where that element is among its competing phases.", "r²SCAN can choose the wrong magnetic order, or give one to a crystal that really has none."], "caution": "Some of these results are doubtful; see the notes after them.", "structure": {"cell": {"a": 6.032, "c": 8.43}, "sites": [["Ca", "2a", 0, 0, 0], ["Fe", "8i", 0.1591, 0.1591, 0.411], ["Si", "4c", 0, 0.5, 0], ["Si", "8i", 0.1849, 0.1849, 0.7035]], "relaxed_in": "r²SCAN", "starting_structure": "a calculated one from the Alexandria database"}, "values": {"anisotropy_constant_MJ_per_m3": 0.27, "anisotropy_energy_meV_per_magnetic_atom": 0.064, "easy_axis": "a", "direction_is_clear_of_the_known_error": null, "orbital_moments_μB": {"spins along a": {"Fe": 0.029}, "spins along c": {"Fe": 0.018}}}, "ground_state": {"method": "r²SCAN", "program": "dft", "energy_above_hull_meV_per_atom": 164, "magnetic_order": "antiferromagnetic"}, "notes_on_the_results": {"notes": ["These values may be far off, even in sign, since it is an insulator whose Fe has 2 of one spin's d orbitals, and none of the other's, over 80% full.", "Spin–orbit coupling is added to the collinear state by second variation. In r²SCAN the spin moments within atomic spheres are Fe ±0.96 μB. Without spin–orbit coupling, and on a rough k-mesh, the gap is about 0.2 eV.", "The easiest direction comes out as a. Spins along c cost 0.064 meV per magnetic atom more, and along b, the hardest, 0.065. The barrier between the first two is K = 0.268 MJ/m³. In our tests on insulators semilocal functionals have missed by as much as this K, so which direction is easiest is in some doubt. The order has less symmetry than the crystal, and these directions are for one of its domains.", "In meV per magnetic atom, the energy along c less that along a is made of +0.073 from spin–orbit coupling in second variation and −0.009 from the dipolar fields of every atom's moment, an anion's too (without a sample's shape). Half the change in each element's spin–orbit energy is Ca +0.000, Fe +0.072, Si +0.000. That splits what two elements cause together equally between them, and would add up to the first part if second order were exact.", "The DFT code's own check of how the spins respond is poor here, so second variation may be far off a self-consistent result.", "The remaining notes are on the crystal's structure and ground state.", "In its magnetic order, a distortion strains the crystal by up to 0.4% and shifts atoms by up to 0.06 Å, which is averaged out in the structure that is given.", "Calculated moments can open a gap as narrow as this crystal's in one that is really a metal, as r²SCAN's do in TaSe₂, though a real gap may also be wider."]}, "run_times": {"this_property": ["r²SCAN single point with force-theorem magnetic anisotropy, 2 runs (22 atoms, 64 k-points, spin-polarised): 2.9 min and 7.9 min (512-point k-mesh for the non-self-consistent bands) on 16 vCPUs (Intel Xeon).", "pymatgen, Ewald sums of magnetic dipoles: 1 s on 4 vCPUs (Intel Xeon).", "Together these used 2.9 vCPU-hours."]}}